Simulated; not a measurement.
{"formula": "Sr7Mn4O12", "space_group": "P2_1/c", "property": "magnetic ordering temperature, exchange couplings and magnons", "method": {"name": "r²SCAN linear response, with a classical Monte Carlo", "program": "The DFT code and UppASD 6.0.2"}, "notes": ["The spins are turned slightly, with all the electrons free to relax, and the energy is mapped on E = −Σ J e·e over pairs of unit vectors, so a positive J favours parallel spins.", "The magnons are from linear spin-wave theory without anisotropy.", "The response leaves out the U with which the crystal was relaxed.", "The Curie–Weiss temperature is much rougher than an ordering temperature, and can have the wrong sign where couplings compete.", "A coupling's neighbours are the number of such pairs that an atom of its first site has, on average.", "An element's sites are numbered as they come in the structure.", "The remaining notes are on the crystal's structure and ground state.", "In our tests on oxides, the gap in r²SCAN with a U missed measured ones by 0.5 eV on average, and was about as often too wide as too narrow.", "r²SCAN+U can choose the wrong magnetic order, or give one to a crystal that really has none."], "structure": {"cell": {"a": 6.957, "b": 9.649, "c": 10.038, "beta": 93.45}, "sites": [["Sr", "2a", 0, 0, 0], ["Sr", "4e", 0.1646, 0.1498, 0.2894], ["Sr", "4e", 0.3529, 0.0105, 0.6713], ["Sr", "4e", 0.5008, 0.6824, 0.4686], ["Mn", "4e", 0.07, 0.6581, 0.9344], ["Mn", "4e", 0.2631, 0.6753, 0.727], ["O", "4e", 0.0038, 0.6023, 0.738], ["O", "4e", 0.1723, 0.2293, 0.5299], ["O", "4e", 0.1792, 0.6664, 0.3295], ["O", "4e", 0.3245, 0.5772, 0.9272], ["O", "4e", 0.3362, 0.5223, 0.6239], ["O", "4e", 0.4925, 0.2429, 0.2875]], "relaxed_in": "r²SCAN+U (U = 1.7 eV on Mn)", "starting_structure": "a measured one from the Crystallography Open Database"}, "values": {"neel_temperature_K": 259, "mean_field_temperature_K": 722, "curie_weiss_temperature_K": -718, "model_keeps_the_order": true, "magnon_bandwidth_meV": 92, "fastest_magnon_speed_km_per_s": 27, "slowest_magnon_speed_km_per_s": 8.6, "mean_spins_with_what_they_induce_μB": {"Mn1": 4.56, "Mn2": 3.78}, "chief_couplings": [{"pair": "Mn1–Mn2", "distance_Å": 2.55, "neighbours": 1, "spins": "opposed", "J_meV": -67.8}, {"pair": "Mn1–Mn2", "distance_Å": 3.54, "neighbours": 1, "spins": "opposed", "J_meV": -63.7}, {"pair": "Mn1–Mn2", "distance_Å": 5.41, "neighbours": 1, "spins": "parallel", "J_meV": 2.1}, {"pair": "Mn1–Mn2", "distance_Å": 6.69, "neighbours": 1, "spins": "opposed", "J_meV": -0.5}, {"pair": "Mn1–Mn1", "distance_Å": 3.49, "neighbours": 1, "spins": "opposed", "J_meV": -92.7}, {"pair": "Mn1–Mn1", "distance_Å": 5.32, "neighbours": 2, "spins": "parallel", "J_meV": -3.0}, {"pair": "Mn2–Mn2", "distance_Å": 5.22, "neighbours": 2, "spins": "parallel", "J_meV": 2.3}]}, "ground_state": {"method": "r²SCAN+U", "program": "dft", "energy_above_hull_meV_per_atom": 31, "magnetic_order": "antiferromagnetic"}, "notes_on_the_results": {"notes": ["In this calculation it is an insulator.", "All of one atom's couplings add up to: Mn1 +221, Mn2 +140 meV. In such a sum each counts as positive where it favours this order. The model fades them out between 7 and 14 Å, and each sum is of the faded ones, though the chief couplings are given whole. In the model, parallel spins lie 180 meV per spin above this order, with the structure held.", "In the model this order is stable against every small turn, so no spiral, canting or other order lies lower.", "The response is on a k-mesh of 36 points, with a smearing of 0.05 eV.", "With the same couplings, quantum spins that all had one S would have mean-field and Curie–Weiss temperatures (S + 1)/S times as large as these classical ones. But the model's moments differ in size, and if the real spins do too, no such factor holds.", "For Cr, Mn, Fe and Ni, r²SCAN's couplings are usually too strong (judging by Alaei et al., arXiv:2504.15764). Classical spins order too low, which partly hides that in the temperature."]}, "run_times": {"this_property": ["r²SCAN single point (46 atoms, 24 k-points, spin-polarised, light settings): 64 s on 16 vCPUs (AMD EPYC).", "r²SCAN single point with exchange couplings (46 atoms, 36 k-points, spin-polarised): 38 min on 16 vCPUs (Intel Xeon).", "UppASD, classical Heisenberg Monte Carlo temperature scan with the model's ground state and spin waves (8 spins and 534 couplings per cell, supercells of some thousands of spins): 1.8 min on 2 vCPUs (AMD EPYC).", "Together these used 10 vCPU-hours."]}}